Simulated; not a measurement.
{"formula": "KC6O3NH2Cl2", "space_group": "P-1", "property": "band gap under pressure", "method": {"name": "r²SCAN+rVV10, from cells of slightly less and more volume with the shape and atoms relaxed, at 0 K", "program": "dft", "known_error": "In our tests of r²SCAN on nine mostly stiff crystals without moments, the gap's dE/d ln V was on average 1.0 eV from the measured one and its dE/dP 7 meV per GPa, though a soft crystal's error per GPa can be many times that."}, "notes": ["Its molecules, chains or layers are only weakly bound to one another, so the modulus, and any slope per GPa, is rough.", "The remaining notes are on the crystal's structure and ground state.", "The gap in r²SCAN+rVV10 is typically 20 to 30% too narrow, by our tests."], "caution": "Some of these results are doubtful; see the notes after them.", "values": {"gap_slope_with_pressure_meV_per_GPa": -103, "gap_slope_with_log_volume_eV": 0.93, "least_direct_gap_slope_with_log_volume_eV": 0.82, "hydrostatic_bulk_modulus_GPa": 9.1}, "structure": {"cell": {"a": 4.321, "b": 6.66, "c": 14.718, "alpha": 88.63, "beta": 81.11, "gamma": 77.17}, "sites": [["K", "2i", 0.1753, 0.2, 0.4474], ["C", "2i", 0.1415, 0.9765, 0.7765], ["C", "2i", 0.1683, 0.0343, 0.8629], ["C", "2i", 0.2543, 0.0741, 0.693], ["C", "2i", 0.3163, 0.1984, 0.8734], ["C", "2i", 0.4188, 0.2339, 0.7097], ["C", "2i", 0.4423, 0.2959, 0.7987], ["O", "2i", 0.2116, 0.0173, 0.6156], ["O", "2i", 0.2809, 0.5346, 0.3474], ["O", "2i", 0.4221, 0.7211, 0.4452], ["N", "2i", 0.4245, 0.6689, 0.364], ["H", "2i", 0.0773, 0.9535, 0.9222], ["H", "2i", 0.4357, 0.5819, 0.1937], ["Cl", "2i", -0.0301, 0.7699, 0.7631], ["Cl", "2i", 0.3469, 0.272, 0.9832]], "relaxed_in": "r²SCAN+rVV10", "starting_structure": "a measured one from the Crystallography Open Database"}, "ground_state": {"method": "r²SCAN+rVV10", "program": "dft", "energy_above_hull_meV_per_atom": 484, "band_gap_eV": 1.5, "magnetic_order": "none"}, "notes_on_the_results": {"notes": ["With 2% less and more volume (steps of 0.02 in ln V), and the shape and atoms relaxed, the pressure changes by +0.19 and −0.17 GPa, which is a bulk modulus of 9.1 GPa. Each 1% of volume changes a by 0.14%, b by 0.33% and c by 0.29%, and the angles too.", "The r²SCAN+rVV10 gap changes by −22 meV when squeezed and by +15 meV when stretched, so dE/d ln V is 0.93 eV and dE/dP is −102.9 meV per GPa.", "The least direct gap changes by −18 meV when squeezed and by +15 meV when stretched, so its dE/d ln V is 0.82 eV and its dE/dP is −91.0 meV per GPa.", "A slope of under 1 eV in the volume is within the method's error, so even its sign is unsure.", "The remaining notes are on the crystal's structure and ground state.", "Its volume ends 7% smaller than in the measured structure from which it began. The calculation leaves out thermal and zero-point expansion."]}, "run_times": {"this_property": ["r²SCAN+rVV10 relaxation in a fixed cell, 11 runs (30 atoms, 120 k-points): from 16 s (1 step) to 72 s (7 steps) on 16 vCPUs (AMD EPYC), summing to 8.7 min.", "r²SCAN+rVV10 single point with band energies, 3 runs (30 atoms, 30 k-points): from 12 s (bands at 64 k-points) to 13 s (bands at 70 k-points) on 16 vCPUs (AMD EPYC), summing to 37 s.", "Together these used 2.5 vCPU-hours."]}}